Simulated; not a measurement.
{"formula": "Ca4Sb2S", "space_group": "I-42d", "property": "surface energy and band edges", "of": {"face": "(0 0 1)", "terminations": ["half a plane of S, with 2 Ca at 0.51 Å beneath it as cut", "half a plane of S, with 2 Ca at 0.51 Å beneath it as cut"]}, "method": {"name": "r²SCAN+rVV10 on a slab, with HSE06 for the band edges that are marked so", "program": "dft", "known_error": "In our tests on ten faces, ionisation energies were on average 0.4 eV off in HSE06 and 0.8 in r²SCAN, and up to 1.1 and 1.7 too low (MgO), and seven faces' affinities 0.3 and 0.4 eV off on average, and up to 0.9 and 1.2; the surface energy is untested."}, "notes": ["The band edges are the crystal's own, and leave out the face's states in the gap, which either side may hold.", "The cut leaves half of one plane on each side, and a face that ends in a whole plane can have very different values.", "The cut breaks 9.7 Ca–Sb (3.11 to 3.27 Å) and 2.4 Ca–S (2.94 Å) bonds per nm², besides 7.2 Ca–S (3.41 Å) contacts, for the two new faces together.", "The slab's two sides end in the same planes, but their atoms may lie differently, so its energy and stress are their means, and any pair of numbers has one for each.", "The slab is bare and stoichiometric. A learned potential (PET-OMat) chose its cut and starting positions, from which r²SCAN+rVV10 relaxed it, with its middle held. A reconstruction may have been missed.", "The remaining notes are on the crystal's structure and ground state.", "The gap in r²SCAN+rVV10 is typically 20 to 30% too narrow, by our tests.", "With spin–orbit coupling a gap in r²SCAN+rVV10 is usually too narrow, so it needn't be nearer the real one than the gap without."], "caution": "Some of these results are doubtful; see the notes after them.", "structure": {"cell": {"a": 9.103, "c": 9.419}, "sites": [["Ca", "16e", 0.071, 0.1903, 0.3041], ["Sb", "8d", 0.3724, 0.25, 0.125], ["S", "4a", 0, 0, 0]], "relaxed_in": "r²SCAN+rVV10", "starting_structure": "a calculated one from the Materials Project", "slab": {"atoms": 140, "thickness_A": 23.5, "surface_cell": {"a": 9.1, "b": 18.21, "gamma": 90.0}}}, "values": {"mean_surface_energy_J_per_m2": 0.76, "ionisation_energy_eV": [3.71, 3.72], "electron_affinity_eV": [2.24, 2.25], "ionisation_energy_hse06_eV": [3.8, 3.82], "electron_affinity_hse06_eV": [2.04, 2.05], "empty_surface_states_below_conduction_bottom_eV": 0.65, "mean_tensile_surface_stress_averaged_over_directions_N_per_m": 0.1, "outer_atoms_move_out_from_slab_middle_A": [{"S": -0.55}, {"S": -0.56}]}, "ground_state": {"method": "r²SCAN+rVV10", "program": "dft", "energy_above_hull_meV_per_atom": 68, "magnetic_order": "none"}, "notes_on_the_results": {"notes": ["The values leave out spin–orbit coupling, which takes the crystal's gap from 1.47 to 1.32 eV, and can move both band edges.", "Another cut of this face, which the learned potential puts about as low or lower, wasn't calculated to the end or failed a check."]}, "run_times": {"this_property": ["The learned potential PET-OMat, first guess at the structure, which DFT may not use (14 atoms): 7 s on 4 vCPUs (Intel Xeon).", "The learned potential PET-OMat, screening and relaxations of candidate slabs, 5 runs (at most 128 atoms): from 71 s (1 face) to 5.4 min (12 faces) on 16 vCPUs, summing to 12 min.", "r²SCAN+rVV10 single point, 32 runs: from 8 s (28 atoms, 9 k-points, cell with vacuum) to 8.9 min (140 atoms, 18 k-points, cell with vacuum) on 16 vCPUs, summing to 74 min.", "r²SCAN+rVV10 single point, 5 runs (14 atoms): from 17 s (54 k-points) to 51 s (42 k-points) on 4 vCPUs (Intel Xeon), summing to 2.7 min.", "r²SCAN+rVV10 relaxation in a fixed cell, 8 runs (cell with vacuum): from 19 s (42 atoms, 4 k-points, 5 steps) to 5.3 min (140 atoms, 6 k-points, 6 steps) on 16 vCPUs, summing to 12 min.", "r²SCAN+rVV10 single point with band energies, 3 runs (cell with vacuum): from 83 s (42 atoms, 16 k-points, bands at 20 k-points) to 7.3 min (140 atoms, 8 k-points, bands at 10 k-points) on 16 vCPUs (AMD EPYC), summing to 12 min.", "r²SCAN+rVV10 single point with band energies, 2 runs (14 atoms, bands at 1 k-point): 14 s (45 k-points) and 15 s (3×3×3 k-mesh) on 4 vCPUs (Intel Xeon).", "HSE06 single point, 4 runs: from 39 s (14 atoms, 45 k-points) to 5.0 min (56 atoms, 6 k-points, cell with vacuum) on 16 vCPUs, summing to 12 min.", "Together these used 33 vCPU-hours.", "These runs were for 9 cuts of its faces together."]}}